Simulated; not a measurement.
{"formula": "CsI2", "space_group": "I4/mmm", "property": "band gap", "method": {"name": "HSE06, without phonons or spin–orbit coupling, but for the values that name the coupling", "program": "dft", "known_error": "In our tests on 150 semiconductors to which it gave 1 to 4 eV, HSE06 missed the measured gap by 0.3 eV on average, and was up to about 1 eV too narrow in ionic ones."}, "notes": ["HSE06's band edges were sought on its k-mesh, at points where the ground state's bands lie at or near their edges, and where its own levels pointed to a narrower gap. So a place that symmetry doesn't fix is usually taken from those bands, and is only rough.", "The change that spin–orbit coupling makes to the gap is from HSE06 made self-consistent with it.", "In our tests on 16 gaps under 4 eV, HSE06 with the coupling was 0.2 eV narrower than measured on average, and it can be 1 eV narrower in an ionic crystal.", "Coordinates of k are in the reciprocal axes of the conventional cell."], "values": {"band_gap_eV": 2.11, "gap_type": "indirect", "valence_top_at": "near k = (0.18, 0.02, 1)", "conduction_bottom_at": "zone-boundary point k = (0, 0, 1)", "least_direct_gap_eV": 2.14, "least_direct_gap_at": "zone-boundary point k = (0, 0, 1)", "band_gap_with_spin_orbit_eV": 1.96, "gap_type_with_spin_orbit": "direct, or nearly so", "least_direct_gap_with_spin_orbit_eV": 1.96}, "structure": {"cell": {"a": 5.073, "c": 24.165}, "sites": [["Cs", "4e", 0, 0, 0.1429], ["I", "4e", 0, 0, 0.3048], ["I", "4e", 0, 0, 0.4401]], "relaxed_in": "r²SCAN+rVV10", "starting_structure": "a calculated one, made by putting other elements into a structure from the Materials Project or the Crystallography Open Database and relaxing it with the learned potential PET-OMat"}, "ground_state": {"method": "r²SCAN+rVV10", "program": "dft", "energy_above_hull_meV_per_atom": 38, "band_gap_eV": 1.74, "band_gap_with_spin_orbit_eV": 1.59, "magnetic_order": "none"}, "notes_on_the_results": {"notes": ["At their nearest, the two edges' k-points lie 0.22 Å⁻¹ apart."]}, "run_times": {"this_property": ["HSE06 single point with band energies (6 atoms, 49 k-points, bands at 5 k-points): 20 s on 16 vCPUs (Intel Xeon).", "HSE06 single point with band energies (6 atoms, 25 k-points, bands at 3 k-points): 11 s on 16 vCPUs (Intel Xeon).", "HSE06+SOC single point with band energies (6 atoms, 25 k-points, bands at 3 k-points): 2.4 min on 16 vCPUs (Intel Xeon).", "Together these used 46 vCPU-minutes."]}}